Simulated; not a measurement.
{"formula": "YThPd2", "space_group": "Amm2", "property": "plasma frequency and Fermi velocity", "method": {"name": "r²SCAN", "program": "The DFT code and BoltzTraP2 26.3.1", "known_error": "In our tests on 28 metals, its plasma frequencies missed the measured ones by 13% in the median and were mostly too high, most of all in the magnets Fe and FeSn, at 1.7 and 2.6 times the measured."}, "notes": ["BoltzTraP2 interpolated the bands from 369 irreducible k-points. The sums over the Fermi surface are at 300 K, without spin–orbit coupling. The plasma frequency is Drude's, unscreened. All electrons are taken to have one mean free path λ, which isn't calculated. Correlations that make electrons heavier are left out."], "values": {"plasma_frequency_eV": 3.96, "rms_fermi_velocity_1e5_m_per_s": 3.98, "resistivity_times_mean_free_path_1e-16_ohm_m2": 13.6, "lowest_plasma_frequency_eV": 3.47, "highest_plasma_frequency_eV": 4.53, "resistivity_times_mean_free_path_along_best_axis_1e-16_ohm_m2": 10.6, "resistivity_times_mean_free_path_along_worst_axis_1e-16_ohm_m2": 17.0}, "structure": {"cell": {"a": 4.557, "b": 3.79, "c": 10.853}, "sites": [["Y", "2a", 0, 0, 0], ["Th", "2b", 0.5, 0, 0.2733], ["Pd", "2a", 0, 0, 0.7266], ["Pd", "2b", 0.5, 0, 0.5494]], "relaxed_in": "r²SCAN", "starting_structure": "a calculated one from the Alexandria database"}, "ground_state": {"method": "r²SCAN", "program": "dft", "energy_above_hull_meV_per_atom": 0, "magnetic_order": "none"}, "notes_on_the_results": {"notes": ["The plasma frequency is 4.53 eV along a, 3.83 along b and 3.47 along c, with a root mean square of 3.96. On their own k-mesh, these sums have 0.89 states per eV and atom at the Fermi level.", "The resistivity times λ is 10.6 × 10⁻¹⁶ Ω m² along a, 15.0 along b and 17.0 along c, with a harmonic mean of 13.6."]}, "run_times": {"this_property": ["r²SCAN single point with band energies, 3 runs (4 atoms, 480 k-points): from 29 s (bands at 136 k-points) to 80 s (bands at 320 k-points) on 4 vCPUs (Intel Xeon), summing to 2.4 min.", "BoltzTraP2, band interpolation and Boltzmann transport, 2 runs (4 atoms, 4 bands): 6 s (136 irreducible k-points) and 6 s (369 irreducible k-points) on 4 vCPUs (Intel Xeon).", "Together these used 10 vCPU-minutes."]}}